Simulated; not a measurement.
{"formula": "C10H11F4N3O6", "space_group": "C2", "property": "refractive index and optical absorption", "method": {"name": "r²SCAN+rVV10 by independent particles, moved to HSE06's gap, without excitons, local fields, phonons or spin–orbit coupling", "program": "dft", "known_error": "In our tests on three crystals of molecules or rare-gas atoms the refractive index was 6 to 9% too high, partly because their relaxed cells are denser than the measured ones."}, "notes": ["The onsets rest on HSE06's gap, which is too narrow in such crystals, and leave out excitons, which lower a real edge and so take back much of that error, or reverse it. In our two tests, that gap lay 0.3 and 0.4 eV above the measured edge of absorption.", "The remaining notes are on the crystal's structure and ground state.", "In a crystal of molecules, the gap in r²SCAN+rVV10 was typically 35 to 45% narrower than by G₀W₀ in our tests."], "values": {"refractive_index_at_long_wavelengths": 1.6, "electronic_permittivity": 2.57, "refractive_index_at_589_nm": 1.62, "refractive_index_at_589_nm_by_polarisation": {"nearly perpendicular to the bc plane": 1.59, "along b": 1.6, "at 9° from c": 1.67}, "birefringence_at_long_wavelengths": 0.075, "birefringence_at_589_nm": 0.08, "abbe_number": 50, "onset_of_direct_absorption_at_1_per_μm_eV": 5.85, "onset_above_band_gap_eV": 0.12, "onset_of_direct_absorption_at_10_per_μm_eV": 6.12, "direct_absorption_at_589_nm_per_μm": 0, "efficiency_of_an_ideal_solar_cell_0.5_μm_thick_by_direct_absorption_percent": 0.0}, "structure": {"cell": {"a": 21.713, "b": 5.029, "c": 15.419, "beta": 132.78}, "sites": [["C", "4c", 0.0163, 0, 0.2142], ["C", "4c", 0.0287, 0.2034, 0.7691], ["C", "4c", 0.0994, 0.1122, 0.2567], ["C", "4c", 0.1084, 0.6606, 0.5934], ["C", "4c", 0.1536, 0.9025, 0.2599], ["C", "4c", 0.164, 0.8671, 0.6477], ["C", "4c", 0.1659, 0.6879, 0.5184], ["C", "4c", 0.1887, 0.0592, 0.74], ["C", "4c", 0.2181, 0.7039, 0.8799], ["C", "4c", 0.2508, 0.9485, 0.8656], ["H", "4c", 0.0691, 0.5827, 0.6066], ["H", "4c", 0.0719, 0.408, 0.4516], ["H", "4c", 0.1178, 0.5647, 0.8383], ["H", "4c", 0.1236, 0.3554, 0.0013], ["H", "4c", 0.1331, 0.1215, 0.723], ["H", "4c", 0.146, 0.5545, 0.109], ["H", "4c", 0.1639, 0.2221, 0.1295], ["H", "4c", 0.1793, 0.6576, 0.4634], ["H", "4c", 0.2165, 0.2352, 0.737], ["H", "4c", 0.2425, 0.0229, 0.6212], ["H", "4c", 0.2399, 0.602, 0.0765], ["O", "4c", 0.0054, 0.2145, 0.6702], ["O", "4c", 0.0834, 0.3431, 0.8585], ["O", "4c", 0.1392, 0.7304, 0.8261], ["O", "4c", 0.149, 0.9007, 0.1747], ["O", "4c", 0.196, 0.7573, 0.3493], ["O", "4c", 0.2379, 1.0106, 0.0643], ["N", "4c", 0.1111, 0.5528, 0.5138], ["N", "4c", 0.1651, 0.3909, 0.0921], ["N", "4c", 0.1991, 0.8769, 0.5995], ["F", "4c", 0.0326, 0.9304, 0.9009], ["F", "4c", 0.034, 0.7756, 0.2762], ["F", "4c", 0.0794, 0.3187, 0.1846], ["F", "4c", 0.1446, 0.2138, 0.3676]], "relaxed_in": "r²SCAN+rVV10", "starting_structure": "a measured one from the Crystallography Open Database"}, "ground_state": {"method": "r²SCAN+rVV10", "program": "dft", "energy_above_hull_meV_per_atom": 208, "magnetic_order": "none"}, "notes_on_the_results": {"notes": ["Every transition is moved up by 1.05 eV, which makes the least direct gap 5.85 eV, as in HSE06. The band gap in HSE06 is 5.72 eV, and without phonons nothing is absorbed between the two.", "The transition across r²SCAN+rVV10's least direct gap, at Γ, is weak: its Kane energy 2|p|²/m is 0.21 eV, as a mean over polarisations. The first transition at that point whose mean Kane energy is 1 eV or more lies 0.71 eV higher.", "The polarisations' onsets lie close together: their spread, from where one reaches 1 per μm to where all do, is 0.04 eV.", "Up to 13 eV, the mean ε₂, smoothed by 0.1 eV, has peaks of 2.5 at 7.1 eV, 2.5 at 8.1 eV and 1.2 at 10.0 eV."]}, "run_times": {"this_property": ["HSE06 single point with band energies (68 atoms, 16 k-points, bands at 4 k-points): 63 s on 32 vCPUs (Intel Xeon).", "r²SCAN+rVV10 single point with independent-particle optics (68 atoms, 36 k-points, 286 bands, k·p interpolation between the k-points): 45 s on 16 vCPUs (AMD EPYC).", "r²SCAN+rVV10 single point with independent-particle optics (68 atoms, 36 k-points, 1 k-point for the optics, 107 empty bands): 31 s on 16 vCPUs (AMD EPYC).", "Together these used 54 vCPU-minutes."]}}